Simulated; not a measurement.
{"formula": "PbSbO2Cl", "space_group": "Cmcm", "property": "electric field gradients and quadrupole couplings", "method": {"name": "r²SCAN", "program": "dft", "known_error": "In our tests on 74 crystals, 83 quadrupole couplings of various elements lay typically 10% from the measured ones, and within 25% four times in five, though small ones can be far off."}, "notes": ["The gradients are for atoms at rest. Vzz is the tensor's principal value of largest size. A coupling is the size of eQVzz/h, for the isotope's tabulated quadrupole moment Q (Stone, IAEA, INDC(NDS)-0833, 2021).", "Spin–orbit coupling is left out, which can move the gradients at and beside Pb and Sb. In our tests it moved some heavy elements' by next to nothing, and Bi's in Bi₂Se₃ by over half.", "We haven't compared a gradient at Pb with measurement, so the known error doesn't cover it.", "The remaining notes are on the crystal's structure and ground state.", "The gap in r²SCAN is typically 20 to 30% too narrow, by our tests.", "With spin–orbit coupling a gap in r²SCAN is usually too narrow, so it needn't be nearer the real one than the gap without."], "caution": "Some of these results are doubtful; see the notes after them.", "structure": {"cell": {"a": 5.632, "b": 12.356, "c": 5.457}, "sites": [["Pb", "4c", 0, 0.1178, 0.25], ["Sb", "4c", 0, 0.4215, 0.25], ["O", "8e", 0.2741, 0, 0], ["Cl", "4c", 0, 0.7569, 0.25]], "relaxed_in": "r²SCAN", "starting_structure": "a measured one from the Crystallography Open Database"}, "values": {"sites": {"Pb": {"Vzz_1e21_V_per_m2": -4.14, "asymmetry": 0.21}, "Sb": {"Vzz_1e21_V_per_m2": -28.9, "asymmetry": 0.2, "isotope": "121Sb", "quadrupole_coupling_size_MHz": 379, "highest_NQR_line_MHz": 113}, "O": {"Vzz_1e21_V_per_m2": 4.6, "asymmetry": 0.8, "isotope": "17O", "quadrupole_coupling_size_MHz": 2.85, "highest_NQR_line_MHz": 0.779}, "Cl": {"Vzz_1e21_V_per_m2": -0.66, "asymmetry": 0.72, "Vzz_axis": "along a", "isotope": "35Cl", "quadrupole_coupling_size_MHz": 1.31, "highest_NQR_line_MHz": 0.708}}}, "ground_state": {"method": "r²SCAN", "program": "dft", "energy_above_hull_meV_per_atom": 0, "magnetic_order": "none"}, "notes_on_the_results": {"notes": ["By Löwdin's projections, Cl's p orbital along the axis of Vzz holds 1.86 electrons, and the two across it 1.85 each on average. These counts move charge from anions to cations, so they compare only between sites with like neighbours, and to about 0.03 electron. In our tests an imbalance of under 0.2 electron followed the gradient poorly.", "Where the asymmetry is near 1, Vzz's sign and axis say little."]}, "run_times": {"this_property": ["r²SCAN single point with electric field gradients (10 atoms, 200 k-points): 10 s on 4 vCPUs (AMD EPYC).", "r²SCAN single point (10 atoms, 200 k-points): 14 s on 4 vCPUs (AMD EPYC).", "Together these used 96 vCPU-seconds."]}}